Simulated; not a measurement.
{"formula": "V4MoFe", "space_group": "P4/mmm", "property": "surface energy and work function", "of": {"face": "(0 0 1)", "terminations": ["Fe, with V at 1.43 Å beneath it as cut", "V, with V at 1.51 Å and Mo at 3.04 Å beneath it as cut"]}, "method": {"name": "r²SCAN on a slab", "program": "dft", "known_error": "In our r²SCAN tests on four faces of Fe and Ni, work functions were 0.25 to 1.0 eV too low, and Fe's mean surface energy matched measurement; other magnets' are untested."}, "notes": ["The slab was started in the crystal's magnetic order, and no other was tried at the face.", "The surface stress is rough: in our test on one face of a metal, it went from 0.8 to 1.9 N/m with the mesh and the thickness.", "The moments are sizes, for each element's outermost atoms, however deep those lie. Each is within a sphere whose radius is about 0.4 of its atom's shortest bond, so a change in that bond at the face changes the value by that alone.", "The cut breaks 55.8 V–Fe (2.55 to 2.94 Å) and 11.2 V–V (2.86 Å) bonds per nm², for the two new faces together.", "The slab's two sides differ, so its energy and stress are their means, and any pair of numbers is in the order of the terminations.", "The slab is bare and stoichiometric. A learned potential (PET-OMat) chose its cut and starting positions, from which r²SCAN relaxed it, with its middle held. A reconstruction may have been missed, and no other thickness was tried.", "The remaining notes are on the crystal's structure and ground state.", "r²SCAN can give a metal moments that are too large, or that the real one lacks, and can choose the wrong order."], "values": {"mean_surface_energy_J_per_m2": 2.81, "work_function_eV": [4.03, 3.39], "mean_tensile_surface_stress_averaged_over_directions_N_per_m": 1.0, "outer_atoms_move_out_from_slab_middle_A": [{"Fe": -0.06}, {"V": 0.06}], "moment_within_spheres_of_topmost_atoms_μB": [{"Fe": 2.97, "V": 1.19}, {"Fe": 2.26, "V": 1.7}], "their_moment_within_spheres_in_the_crystal_μB": [{"Fe": 2.24, "V": 1.04}, {"Fe": 2.24, "V": 1.04}]}, "structure": {"cell": {"a": 2.993, "c": 8.944}, "sites": [["V", "2g", 0, 0, 0.3401], ["V", "2h", 0.5, 0.5, 0.1717], ["Mo", "1a", 0, 0, 0], ["Fe", "1d", 0.5, 0.5, 0.5]], "relaxed_in": "r²SCAN", "starting_structure": "a calculated one from the Alexandria database", "slab": {"atoms": 12, "thickness_A": 17.9, "surface_cell": {"a": 2.99, "b": 2.99, "gamma": 90.0}}}, "ground_state": {"method": "r²SCAN", "program": "dft", "energy_above_hull_meV_per_atom": 0, "magnetic_order": "antiferromagnetic"}, "notes_on_the_results": {"notes": ["Another cut of this face gives 3.14 J/m², as the mean of its two sides."]}, "run_times": {"this_property": ["The learned potential PET-OMat, first guess at the structure, which DFT may not use (12 atoms): 8 s on 4 vCPUs (Intel Xeon).", "The learned potential PET-OMat, screening and relaxations of candidate slabs, 3 runs (at most 96 atoms): from 29 s (1 face) to 3.2 min (12 faces) on 16 vCPUs, summing to 4.5 min.", "r²SCAN relaxation in a fixed cell, 6 runs (spin-polarised, cell with vacuum): from 41 s (12 atoms, 169 k-points, 6 steps) to 9.3 min (48 atoms, 39 k-points, 11 steps) on 16 vCPUs, summing to 26 min.", "r²SCAN single point, 9 runs (spin-polarised): from 32 s (12 atoms, 361 k-points, cell with vacuum) to 8.0 min (60 atoms, 52 k-points, cell with vacuum) on 16 vCPUs, summing to 26 min.", "Together these used 15 vCPU-hours.", "These runs were for 6 cuts of its faces together."]}}